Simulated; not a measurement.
{"formula": "Y2FeSbO7", "space_group": "Imma", "property": "band gap and magnetic moments under pressure", "method": {"name": "r²SCAN+U (U = 2.5 eV on Fe), from cells of slightly less and more volume with the shape and atoms relaxed, at 0 K", "program": "dft", "known_error": "In our tests of r²SCAN on nine mostly stiff crystals without moments, the gap's dE/d ln V was on average 1.0 eV from the measured one and its dE/dP 7 meV per GPa, though a soft crystal's error per GPa can be many times that, and those tests say nothing of a magnet's slopes."}, "notes": ["The slopes leave out spin–orbit coupling, which can change them.", "The remaining notes are on the crystal's structure and ground state.", "In our tests on oxides, the gap in r²SCAN with a U missed measured ones by 0.5 eV on average, and was about as often too wide as too narrow.", "r²SCAN+U can choose the wrong magnetic order, or give one to a crystal that really has none."], "caution": "Some of these results are doubtful; see the notes after them.", "structure": {"cell": {"a": 7.187, "b": 7.31, "c": 10.213}, "sites": [["Y", "4a", 0, 0, 0], ["Y", "4c", 0.25, 0.25, 0.25], ["Fe", "4d", 0.25, 0.25, 0.75], ["Sb", "4b", 0, 0, 0.5], ["O", "4e", 0, 0.25, 0.1268], ["O", "4e", 0, 0.25, 0.4219], ["O", "4e", 0, 0.25, 0.8377], ["O", "16j", 0.2037, 0.0354, 0.6256]], "relaxed_in": "r²SCAN+U (U = 2.5 eV on Fe)", "starting_structure": "a calculated one from the Materials Project"}, "values": {"gap_slope_with_pressure_meV_per_GPa": 0.3, "gap_slope_with_log_volume_eV": -0.05, "least_direct_gap_slope_with_log_volume_eV": 0.34, "log_moment_slope_with_log_volume": 0.05, "hydrostatic_bulk_modulus_GPa": 188}, "ground_state": {"method": "r²SCAN+U", "program": "dft", "energy_above_hull_meV_per_atom": 0, "band_gap_eV": 2.43, "band_gap_with_spin_orbit_eV": 2.43, "magnetic_order": "antiferromagnetic"}, "notes_on_the_results": {"notes": ["With 2% less and more volume (steps of 0.02 in ln V), and the shape and atoms relaxed, in the same magnetic order, the pressure changes by +3.91 and −3.59 GPa, which is a bulk modulus of 188 GPa. Each 1% of volume changes a by 0.34%, b by 0.33% and c by 0.34%.", "The r²SCAN+U gap changes by −2 meV when squeezed and by −4 meV when stretched, so dE/d ln V is −0.05 eV and dE/dP is 0.3 meV per GPa. The two sides differ, so that slope is rough.", "The least direct gap changes by −10 meV when squeezed and by +3 meV when stretched, so its dE/d ln V is 0.34 eV and its dE/dP is −1.8 meV per GPa. The two sides differ, so that slope is rough.", "The integral of the spin density's size, which is 0.43 μB per atom, changes by −0.09% when squeezed and by +0.09% when stretched, so d ln m/d ln V is 0.05.", "A slope of under 1 eV in the volume is within the method's error, so even its sign is unsure."]}, "run_times": {"this_property": ["r²SCAN+U relaxation in a fixed cell, 6 runs (22 atoms, 144 k-points, spin-polarised): from 30 s (2 steps) to 46 s (3 steps) on 16 vCPUs (AMD EPYC), summing to 3.8 min.", "r²SCAN+U single point with band energies, 3 runs (22 atoms, 144 k-points, bands at 27 k-points, spin-polarised): 21 to 33 s each on 16 vCPUs (AMD EPYC), summing to 78 s.", "Together these used 81 vCPU-minutes."]}}